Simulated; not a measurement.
{"formula": "Y4MnOSe6", "space_group": "P6_3mc", "property": "electric field gradients and quadrupole couplings", "method": {"name": "r²SCAN", "program": "dft", "known_error": "In our tests on 74 crystals, none a known magnet or with a U, 83 quadrupole couplings lay typically 10% from the measured ones, but small ones can be far off, and in four salts with nearly degenerate d orbitals Fe's Mössbauer splittings were mostly 1.6 to 3 times too large."}, "notes": ["The gradients are for atoms at rest. Vzz is the tensor's principal value of largest size. A coupling is the size of eQVzz/h, for the isotope's tabulated quadrupole moment Q (Stone, IAEA, INDC(NDS)-0833, 2021). A site's number counts its element's sites in the structure's order.", "The gradients are those of the magnetic state, whose order, uneven filling of the orbitals or slight distortion can give a site a gradient or an asymmetry that the structure's symmetry forbids. Where it makes a site's atoms differ, the largest is given. An NQR line leaves out the hyperfine field of that order, which would split it.", "The remaining notes are on the crystal's structure and ground state.", "r²SCAN can choose the wrong magnetic order, or give one to a crystal that really has none."], "caution": "The crystal's structure or ground state is in some doubt; see the notes after the results.", "values": {"sites": {"Y1": {"Vzz_1e21_V_per_m2": -12.7, "asymmetry": 0.0}, "Y2": {"Vzz_1e21_V_per_m2": -6.53, "asymmetry": 0.2}, "Mn": {"Vzz_1e21_V_per_m2": 0.65, "asymmetry": 0.03, "Vzz_axis": "along c", "isotope": "55Mn", "quadrupole_coupling_size_MHz": 5.2, "highest_NQR_line_MHz": 1.56}, "O": {"Vzz_1e21_V_per_m2": 0.77, "asymmetry": 0.03, "isotope": "17O", "quadrupole_coupling_size_MHz": 0.475, "highest_NQR_line_MHz": 0.142}, "Se1": {"Vzz_1e21_V_per_m2": -6.13, "asymmetry": 0.47}, "Se2": {"Vzz_1e21_V_per_m2": 5.36, "asymmetry": 0.22}}}, "structure": {"cell": {"a": 9.405, "c": 6.833}, "sites": [["Y", "2b", "1/3", "2/3", 0], ["Y", "6c", 0.2026, 0.7974, 0.4498], ["Mn", "2a", 0, 0, 0.2888], ["O", "2b", "1/3", "2/3", 0.3309], ["Se", "6c", 0.1291, 0.8709, 0.0579], ["Se", "6c", 0.4664, 0.5336, 0.7351]], "relaxed_in": "r²SCAN", "starting_structure": "a guess, made by putting other elements into another crystal's structure, and relaxing or resizing it with learned potentials"}, "ground_state": {"method": "r²SCAN", "program": "dft", "energy_above_hull_meV_per_atom": 62, "magnetic_order": "antiferromagnetic"}, "notes_on_the_results": {"notes": ["Among the atoms of Mn, Vzz lies along 2 different directions.", "By Löwdin's projections, Mn's d orbitals hold 5.40 electrons, and dxy + dx²−y² − (dxz + dyz)/2 − dz² is +0.01, with z along the axis of Vzz. These counts move charge from anions to cations, so they compare only between sites with like neighbours, and to about 0.03 electron. A positive imbalance makes Vzz more positive, but uneven p orbitals, which aren't counted, often outweigh it.", "The remaining notes are on the crystal's structure and ground state.", "Without a U, the gap in r²SCAN of a compound with moments on an open d shell can be several times too narrow."]}, "run_times": {"this_property": ["r²SCAN single point with electric field gradients (48 atoms, 40 k-points, spin-polarised): 2.3 min on 16 vCPUs (AMD EPYC).", "r²SCAN single point (48 atoms, 40 k-points, spin-polarised): 3.4 min on 16 vCPUs (AMD EPYC).", "Together these used 91 vCPU-minutes."]}}